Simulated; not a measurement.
{"formula": "La2ZnO4", "space_group": "Pnma", "property": "effective masses", "method": {"name": "r²SCAN without spin–orbit coupling or phonons, as the bare bands' conductivity masses, averaged over each edge's carriers at 300 K", "program": "The DFT code and BoltzTraP2 26.3.1", "known_error": "In our tests against HSE06 with spin–orbit coupling, r²SCAN's mean masses were 8% off for the electrons of 12 semiconductors and 13% off for the holes of nine, which were mostly too light."}, "notes": ["A carrier's mass is the harmonic mean over directions.", "The distance to the next band is the least at one k-point, among the states within 0.1 eV of the edge.", "Coordinates of k are in the reciprocal axes of the conventional cell.", "The remaining notes are on the crystal's structure and ground state.", "The gap in r²SCAN is typically 20 to 30% too narrow, by our tests."], "values": {"electron_mass_mₑ": 0.63, "electron_masses_by_direction_mₑ": {"along b": 0.58, "along c": 0.66, "along a": 0.66}, "electron_density_of_states_mass_mₑ": 0.62, "effective_density_of_conduction_states_at_300_K_per_cm3": 1.2e+19, "conduction_bottom_at": "Γ", "distance_to_the_next_conduction_band_eV": 0.66, "hole_mass_mₑ": 2.8, "hole_masses_by_direction_mₑ": {"along a": 1.5, "along c": 3.6, "along b": 7.2}, "hole_density_of_states_mass_mₑ": 4.8, "effective_density_of_valence_states_at_300_K_per_cm3": 2.6e+20, "valence_top_at": "near k = (0, 0.25, 0)", "distance_to_the_next_valence_band_eV": 0.0}, "structure": {"cell": {"a": 11.388, "b": 3.835, "c": 11.046}, "sites": [["La", "4c", 0.0972, 0.25, 0.1935], ["La", "4c", 0.113, 0.25, 0.5932], ["Zn", "4c", 0.1897, 0.25, 0.8838], ["O", "4c", 0.0178, 0.25, 0.3933], ["O", "4c", 0.0341, 0.25, 0.8265], ["O", "4c", 0.2535, 0.25, 0.0368], ["O", "4c", 0.28, 0.25, 0.7403]], "relaxed_in": "r²SCAN", "starting_structure": "a calculated one from the Materials Project"}, "ground_state": {"method": "r²SCAN", "program": "dft", "energy_above_hull_meV_per_atom": 37, "magnetic_order": "none"}, "run_times": {"this_property": ["r²SCAN single point with band energies, 6 runs (28 atoms, 20 k-points): from 14 s (bands at 28 k-points) to 83 s (bands at 320 k-points) on 16 vCPUs, summing to 4.4 min.", "r²SCAN single point with band energies (28 atoms, 20 k-points, bands at 1 k-point): 22 s on 4 vCPUs (AMD EPYC).", "BoltzTraP2, band interpolation and Boltzmann transport (28 atoms, 12 bands, 442 irreducible k-points): 9 s on 4 vCPUs (AMD EPYC).", "Together these used 73 vCPU-minutes."]}}